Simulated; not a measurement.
{"formula": "SrZrN2", "space_group": "R-3m", "property": "Seebeck coefficient against doping and temperature", "of": {"carriers": "holes"}, "method": {"name": "Boltzmann equation at a constant relaxation time, on HSE06's bands with spin–orbit coupling, as our own script fitted them to its levels and r²SCAN's", "program": "The DFT code and BoltzTraP2 26.3.1", "known_error": "In our tests on 16 doped crystals with gaps under 1 eV in r²SCAN, it missed 66 measured coefficients by 20 μV/K in the median, and nine in ten by under 70."}, "notes": ["BoltzTraP2 interpolated the bands from 252 k-points that symmetry leaves distinct, and misses further points near the edges by about 1 meV.", "Each mass is that of one parabolic band with as many holes and the same conductivity or Seebeck coefficient.", "The values without an axis are for grains of all orientations side by side.", "While one sign of carrier conducts, the coefficient depends on how the relaxation time changes with energy, and not on its length. The second set of values has scattering in proportion to the density of states, which in doped crystals missed measurements by more, nearly always falling short, and sometimes had the wrong sign.", "Doping only moves the Fermi level in the static crystal's bands, which is crude at 10²¹ per cm³. Phonon drag and polarons are left out, and whether the crystal can be so doped or so heated isn't calculated."], "caution": "Some of these results are doubtful; see the notes after them.", "values": {"net_doping_per_cm3": [1e+18, 1e+19, 1e+20, 1e+21], "seebeck_coefficient_microvolt_per_K": {"300 K": [459, 271, 117, 43], "600 K": [575, 379, 197, 95], "900 K": [640, 459, 272, 145]}, "seebeck_coefficient_with_scattering_by_density_of_states_microvolt_per_K": {"300 K": [362, 182, 68, -3], "600 K": [485, 291, 123, 4], "900 K": [534, 356, 171, 28]}, "seebeck_coefficient_by_axis_microvolt_per_K": {"a": {"300 K": [459, 271, 117, 39], "600 K": [573, 377, 194, 88], "900 K": [637, 452, 264, 136]}, "c": {"300 K": [460, 270, 115, 59], "600 K": [584, 388, 211, 120], "900 K": [654, 486, 301, 172]}}, "conductivity_over_relaxation_time_1e18_per_ohm_m_s": {"300 K": [0.05, 0.49, 4.7, 34], "600 K": [0.046, 0.45, 4.3, 33], "900 K": [0.041, 0.4, 3.9, 31]}, "conductivity_over_relaxation_time_by_axis_1e18_per_ohm_m_s": {"a": {"300 K": [0.062, 0.61, 5.9, 39], "600 K": [0.056, 0.56, 5.4, 38], "900 K": [0.049, 0.48, 4.6, 35]}, "c": {"300 K": [0.026, 0.26, 2.4, 23], "600 K": [0.024, 0.24, 2.3, 23], "900 K": [0.024, 0.23, 2.3, 22]}}, "undoped_seebeck_coefficient_microvolt_per_K": {"600 K": -364, "900 K": -286}, "undoped_seebeck_coefficient_with_scattering_by_density_of_states_microvolt_per_K": {"600 K": -378, "900 K": -365}, "undoped_seebeck_coefficient_by_axis_microvolt_per_K": {"a": {"600 K": -239, "900 K": -207}, "c": {"600 K": -676, "900 K": -474}}, "undoped_conductivity_over_relaxation_time_1e18_per_ohm_m_s": {"600 K": 0.0001, "900 K": 0.0082}, "undoped_conductivity_over_relaxation_time_by_axis_1e18_per_ohm_m_s": {"a": {"600 K": 0.00011, "900 K": 0.0087}, "c": {"600 K": 8.7e-05, "900 K": 0.0073}}, "undoped_carriers_of_each_sign_per_cm3": {"600 K": 770000000000000.0, "900 K": 6.6e+16}, "fermi_level_below_the_valence_band_top_eV": {"300 K": [-0.06, 0.0, 0.1, 0.32], "600 K": [-0.2, -0.08, 0.06, 0.3], "900 K": [-0.37, -0.19, 0.01, 0.26]}, "conductivity_mass_in_electron_masses": {"300 K": [0.56, 0.57, 0.6, 0.84], "600 K": [0.62, 0.62, 0.65, 0.86], "900 K": [0.7, 0.71, 0.73, 0.91]}, "seebeck_mass_in_electron_masses": {"300 K": [0.77, 0.81, 0.94, 1.5], "600 K": [0.94, 0.95, 1.0, 1.7], "900 K": [1.2, 1.2, 1.3, 1.9]}, "highest_power_factor_over_relaxation_time_1e10_W_per_m_K2_s": {"300 K": 6.4, "600 K": 30, "900 K": 65}, "doping_at_that_power_factor_per_cm3": {"300 K": 1e+20, "600 K": 1e+21, "900 K": 1e+21}, "seebeck_coefficient_at_that_power_factor_microvolt_per_K": {"300 K": 119, "600 K": 95, "900 K": 145}, "with_a_coefficient_of_at_least_100_microvolt_per_K": {"highest_power_factor_over_relaxation_time_1e10_W_per_m_K2_s": {"600 K": 25}, "doping_at_that_power_factor_per_cm3": {"600 K": 7e+20}, "seebeck_coefficient_at_that_power_factor_microvolt_per_K": {"600 K": 100}}, "gap_of_these_bands_eV": 1.15}, "structure": {"cell": {"a": 3.373, "c": 17.751}, "sites": [["Sr", "3a", 0, 0, 0], ["Zr", "3b", 0, 0, 0.5], ["N", "6c", 0, 0, 0.2335]], "relaxed_in": "r²SCAN", "starting_structure": "a calculated one from the Materials Project"}, "ground_state": {"method": "r²SCAN", "program": "dft", "energy_above_hull_meV_per_atom": 0, "magnetic_order": "none"}, "notes_on_the_results": {"notes": ["The bands are r²SCAN's, corrected by a fit to HSE06's own levels at 64 k-points. Near the edges the fit misses a point that is left out of it by about 1 meV, on average.", "The bands have a gap of 1.15 eV, against a gap of 0.61 eV in r²SCAN with spin–orbit coupling.", "Within 0.3 eV of their top, the valence bands have maxima at Γ (one valley), at Γ (one valley, 0.05 eV lower) and at Γ (one valley, 0.26 eV lower).", "The undoped crystal's own electrons and holes change the coefficient by 10 μV/K or more up to 10¹⁸ per cm³ at 900 K, and the second set's often at heavier doping and lower temperature too. Those values hang on the gap, and on giving electrons and holes the same relaxation time.", "The undoped values hang on the gap, and the coefficient above all on the assumption that electrons and holes have the same relaxation time. At 600 and 900 K they hold only for a perfect crystal, since a real one's defects can outnumber so few carriers. At 600 K the coefficient can be tens of μV/K off, since the sums count no state over 18 kT from the Fermi level. At 300 K the gap is too wide for the sums to give them.", "The highest power factor is sought among the dopings of 10¹⁷ to 10²¹ per cm³ that give the coefficient the carriers' own sign, and leave the Fermi level within 0.5 eV of the gap. At 600 and 900 K it is still rising at one of those limits. At 600 K its coefficient is under 100 μV/K in size, so the carriers' own conduction of heat would leave a poor thermoelectric.", "The remaining notes are on the crystal's structure and ground state.", "At its size, the gap in r²SCAN is typically 20 to 40% too narrow, by our tests, and can be under half the real one."]}, "run_times": {"this_property": ["r²SCAN+SOC single point with band energies, 4 runs (4 atoms, 432 k-points): from 12 s (bands at 16 k-points) to 28 s (bands at 82 k-points) on 4 vCPUs (AMD EPYC), summing to 85 s.", "r²SCAN+SOC single point with band energies (4 atoms, 432 k-points, bands at 112 k-points): 8 s on 16 vCPUs (AMD EPYC).", "Gaussian-process model of a hybrid's correction to the bands, 3 runs: 1 s each on 4 vCPUs (AMD EPYC), summing to 3 s.", "HSE06+SOC single point with band energies, 2 runs (4 atoms, 108 k-points, light settings): 23 s (bands at 20 k-points) and 27 s (bands at 28 k-points) on 16 vCPUs (AMD EPYC).", "BoltzTraP2, band interpolation and Boltzmann transport (4 atoms, 4 bands, 252 irreducible k-points): 7 s on 4 vCPUs (AMD EPYC).", "BoltzTraP2, band interpolation and search for valleys (4 atoms, 4 bands, 252 irreducible k-points): 6 s on 4 vCPUs (AMD EPYC).", "Together these used 22 vCPU-minutes."]}}